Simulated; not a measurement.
{"series": "Capture at the (+4/+3) level of Re on a cation's site, in several hosts", "what_changes": "the host", "about": "These values are gathered from the members' own records, and the series may have further members that aren't given here. A pair of members is compared in the methods that have both. The methods disagree on it if two put it in opposite orders, each by more than any stated margin, and it's otherwise too close to tell if one is within that margin. Signs are counted likewise. A percentage is null where the mean size is within the margin. Agreement between methods doesn't show that they're right.", "quantities": [{"quantity": "the level above the valence band, in eV", "methods_and_checks": ["DFT, in supercells of 120 to 224 sites, with the screened hybrid HSE06, r²SCAN with 1/ε∞ of exact exchange (DD-r²SCAN), the middle-range hybrid HISS and plain r²SCAN. Each has its own band edges and its own curves, along the line between the two charges' minima. A small v is a vacancy. HSE06's levels passed their lab check, missing 55 measured ones, mostly in Si, Ge and GaN, by 0.13 eV on average (10% of the gap), while HISS's and r²SCAN's failed it. HSE06's differences within a host missed by 0.14 eV, nearly their own mean size, its only three in oxides were about 0.4 eV too shallow, and no gate oxide or silicon nitride was checked."], "members": [{"member": "Re_Zn in wurtzite ZnO", "note": "Its own record has further notes. It's outside the gap in r²SCAN.", "HSE06": 0.09, "DD-r²SCAN": 0.34, "HISS": 0.3, "r²SCAN": -0.58}, {"member": "Re_In in bixbyite In₂O₃", "note": "It lies on site 2 of In's 2 kinds (6 O at a mean 2.19 Å in the crystal).", "HSE06": 0.69, "DD-r²SCAN": 0.98, "HISS": 0.89, "r²SCAN": 0.16}, {"member": "Re_Ga in crystalline InGaZnO₄, with Ga and Zn ordered in rows", "note": "It's outside the gap in r²SCAN.", "HSE06": 0.55, "r²SCAN": -0.17}, {"member": "Re_Ga in wurtzite GaN", "note": "Its own record has further notes. It's outside the gap in r²SCAN.", "HSE06": 0.2, "DD-r²SCAN": 0.36, "HISS": 0.38, "r²SCAN": -0.2}, {"member": "Re_Al in wurtzite AlN", "note": "Its own record has further notes. It's outside the gap in r²SCAN.", "DD-r²SCAN": 0.45, "HISS": 0.33, "r²SCAN": -0.32}, {"member": "Re_Mg in rock-salt MgO", "note": "Its own record has further notes. It's outside the gap in r²SCAN.", "HSE06": 0.32, "DD-r²SCAN": 1.03, "HISS": 0.61, "r²SCAN": -0.27}, {"member": "Re_Al in α-Al₂O₃", "note": "Its own record has further notes.", "HSE06": 0.53, "DD-r²SCAN": 1.19, "HISS": 0.77, "r²SCAN": 0.02}]}, {"quantity": "the mean of the two charges' relaxation energies, in eV", "methods_and_checks": ["DFT, in supercells of 120 to 224 sites, with the screened hybrid HSE06, r²SCAN with 1/ε∞ of exact exchange (DD-r²SCAN), the middle-range hybrid HISS and plain r²SCAN. Each has its own band edges and its own curves, along the line between the two charges' minima. A small v is a vacancy. These missed their lab check: 20 in HSE06, mostly in GaN, were too large by 0.17 eV on average (53% of their mean), as an offset and not a factor, though changes within a host were good to 28%."], "members": [{"member": "Re_Zn in wurtzite ZnO", "note": "Its own record has further notes. r²SCAN's rests on an extended curve.", "HSE06": 0.99, "DD-r²SCAN": 1.03, "HISS": 1.11, "r²SCAN": 0.8}, {"member": "Re_In in bixbyite In₂O₃", "note": "It lies on site 2 of In's 2 kinds (6 O at a mean 2.19 Å in the crystal).", "HSE06": 0.8, "DD-r²SCAN": 0.84, "HISS": 0.9, "r²SCAN": 0.67}, {"member": "Re_Ga in crystalline InGaZnO₄, with Ga and Zn ordered in rows", "HSE06": 0.97, "r²SCAN": 0.81}, {"member": "Re_Ga in wurtzite GaN", "note": "Its own record has further notes.", "HSE06": 0.61, "DD-r²SCAN": 0.63, "HISS": 0.7, "r²SCAN": 0.53}, {"member": "Re_Al in wurtzite AlN", "note": "Its own record has further notes.", "HSE06": 0.75, "DD-r²SCAN": 0.79, "HISS": 0.84, "r²SCAN": 0.67}, {"member": "Re_Mg in rock-salt MgO", "note": "Its own record has further notes.", "HSE06": 1.12, "DD-r²SCAN": 1.21, "HISS": 1.22, "r²SCAN": 1.0}, {"member": "Re_Al in α-Al₂O₃", "note": "Its own record has further notes.", "HSE06": 1.1, "DD-r²SCAN": 1.21, "HISS": 1.22, "r²SCAN": 0.96}], "agreement": {"margin": 0.03, "all methods": {"on_each_member's_sign": {"agree": 7, "disagree": 0}, "on_each_pair's_order": {"agree": 18, "disagree": 0, "too_close_to_tell": 3}}, "r²SCAN against HSE06": {"on_each_member's_sign": {"agree": 7, "disagree": 0}, "on_each_pair's_order": {"agree": 18, "disagree": 0, "too_close_to_tell": 3}, "mean_difference": -0.129, "mean_absolute_difference_as_percent_of_the_mean_size": 14.2, "mean_absolute_difference_in_changes_between_members_as_percent_of_their_mean_size": 21.1}, "DD-r²SCAN against HSE06": {"on_each_member's_sign": {"agree": 6, "disagree": 0}, "on_each_pair's_order": {"agree": 14, "disagree": 0, "too_close_to_tell": 1}, "mean_difference": 0.0567, "mean_absolute_difference_as_percent_of_the_mean_size": 6.3, "mean_absolute_difference_in_changes_between_members_as_percent_of_their_mean_size": 15.8}, "HISS against HSE06": {"on_each_member's_sign": {"agree": 6, "disagree": 0}, "on_each_pair's_order": {"agree": 14, "disagree": 0, "too_close_to_tell": 1}, "mean_difference": 0.103, "mean_absolute_difference_as_percent_of_the_mean_size": 11.5, "mean_absolute_difference_in_changes_between_members_as_percent_of_their_mean_size": 6.3}}}, {"quantity": "the classical barrier to capturing an electron, in eV, where the level is in the gap and the curves give one under 2.5", "methods_and_checks": ["DFT, in supercells of 120 to 224 sites, with the screened hybrid HSE06, r²SCAN with 1/ε∞ of exact exchange (DD-r²SCAN), the middle-range hybrid HISS and plain r²SCAN. Each has its own band edges and its own curves, along the line between the two charges' minima. A small v is a vacancy. These missed their lab check: half of 16 in HSE06 were 0.12 to 2.3 eV where the measured activation energy is under 0.09, so a high one doesn't show that the real capture is slow."], "members": [{"member": "Re_Zn in wurtzite ZnO", "note": "Its own record has further notes. HSE06's, DD-r²SCAN's and HISS's rest on an extended curve."}, {"member": "Re_In in bixbyite In₂O₃", "note": "It lies on site 2 of In's 2 kinds (6 O at a mean 2.19 Å in the crystal). HSE06's and r²SCAN's rest on an extended curve."}, {"member": "Re_Ga in crystalline InGaZnO₄, with Ga and Zn ordered in rows", "note": "HSE06's rests on an extended curve."}, {"member": "Re_Ga in wurtzite GaN", "note": "Its own record has further notes. HSE06's rests on an extended curve."}, {"member": "Re_Al in wurtzite AlN", "note": "Its own record has further notes. HSE06's is over 2.5."}, {"member": "Re_Mg in rock-salt MgO", "note": "Its own record has further notes. HSE06's is over 2.5."}, {"member": "Re_Al in α-Al₂O₃", "note": "Its own record has further notes. HSE06's is over 2.5."}]}, {"quantity": "the classical barrier to capturing a hole, in eV, where the level is in the gap and the curves give one under 2.5", "methods_and_checks": ["DFT, in supercells of 120 to 224 sites, with the screened hybrid HSE06, r²SCAN with 1/ε∞ of exact exchange (DD-r²SCAN), the middle-range hybrid HISS and plain r²SCAN. Each has its own band edges and its own curves, along the line between the two charges' minima. A small v is a vacancy. These missed their lab check: half of 16 in HSE06 were 0.12 to 2.3 eV where the measured activation energy is under 0.09, so a high one doesn't show that the real capture is slow."], "members": [{"member": "Re_Zn in wurtzite ZnO", "note": "Its own record has further notes."}, {"member": "Re_In in bixbyite In₂O₃", "note": "It lies on site 2 of In's 2 kinds (6 O at a mean 2.19 Å in the crystal).", "HSE06": 0.0, "DD-r²SCAN": 0.01, "HISS": 0.0}, {"member": "Re_Ga in crystalline InGaZnO₄, with Ga and Zn ordered in rows", "HSE06": 0.04}, {"member": "Re_Ga in wurtzite GaN", "note": "Its own record has further notes.", "HSE06": 0.07, "DD-r²SCAN": 0.03, "HISS": 0.04}, {"member": "Re_Al in wurtzite AlN", "note": "Its own record has further notes.", "DD-r²SCAN": 0.04, "HISS": 0.08}, {"member": "Re_Mg in rock-salt MgO", "note": "Its own record has further notes. DD-r²SCAN's rests on an extended curve.", "DD-r²SCAN": 0.01, "HISS": 0.08}, {"member": "Re_Al in α-Al₂O₃", "note": "Its own record has further notes.", "HSE06": 0.07, "DD-r²SCAN": 0.0, "HISS": 0.04}]}]}